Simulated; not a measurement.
{"formula": "Pd(IO3)2", "space_group": "Pbca", "property": "relaxed structure and ground state", "method": {"name": "optB88-vdW", "program": "VASP 6.6.1", "in_general": "The crystal is relaxed with density functional theory in VASP, a plane-wave PAW code, using optB88-vdW, a nonlocal van der Waals functional, with spin. DFT starts from a learned potential's guess (PET-MAD or PET-OMat) where that lies near the starting structure, and from the starting structure too where the guess goes far. A few collinear magnetic orders are tried wherever a moment survives, and the relaxation keeps the starting symmetry unless such an order lowers it. All this is at 0 K, for perfectly ordered crystals, without zero-point energy, spin–orbit coupling or a Hubbard U. VASP gives the energies, forces and stresses, and our own optimiser moves the atoms and the cell, with the stress corrected for the finite cutoff."}, "values": {"volume_Å3_per_atom": 14.74, "density_g_per_cm3": 5.71, "formation_energy_eV_per_atom": -0.41, "band_gap_eV": 1.01, "least_direct_gap_eV": 1.15, "magnetic_order": "none"}, "structure": {"cell": {"a": 5.792, "b": 6.028, "c": 15.202}, "sites": [["Pd", "4a", 0, 0, 0], ["I", "8c", 0.0328, 0.082, 0.3471], ["O", "8c", 0.124, 0.6704, 0.6049], ["O", "8c", 0.1821, -0.0151, 0.4474], ["O", "8c", 0.2388, 0.7279, 0.2848]], "relaxed_in": "optB88-vdW", "starting_structure": "a measured one from the Crystallography Open Database", "before_relaxation": {"space_group": "Pbca", "cell": {"a": 5.839, "b": 6.037, "c": 15.071}, "sites": [["Pd", "4a", 0, 0, 0], ["I", "8c", 0.0369, 0.0905, 0.3486], ["O", "8c", 0.1213, 0.6716, 0.6045], ["O", "8c", 0.1838, 0.0044, 0.448], ["O", "8c", 0.2449, 0.7341, 0.2859]]}}, "measured": ["Measured at an unlisted temperature: a = 5.839 Å, b = 6.037 Å and c = 15.071 Å (Sun et al., Inorganic Chemistry, 2010; COD 4316838). The relaxed volume is 0.1% smaller. In the measured cell, the relaxed fractional coordinates put every atom within 0.12 Å of its measured place."], "notes_on_the_results": {"notes": ["Relaxed Pd(IO₃)₂: space group Pbca, 36 atoms in the primitive cell, 14.74 Å³ per atom, 5.71 g/cm³", "Neighbours: Pd has 4 O (2 at 2.01 and 2 at 2.03 Å) [PdO₄ square]. I has 3 O (2 at 1.85 and 1 at 1.89 Å) [IO₃ trigonal pyramid]. O1 has 1 I at 1.89 Å and 1 Pd at 2.03 Å (I–O–Pd 122°). O2 has 1 I at 1.85 Å and 1 Pd at 2.01 Å (I–O–Pd 138°). O3 has 1 I at 1.85 Å.", "The strongest bonds, judged by their lengths, form layers, and the shortest contact between those is I–O at 2.70 Å.", "Formation energy: −0.410 eV per atom, from fcc Pd (space group Fm-3m, ferromagnetic in optB88-vdW, unlike the real metal), solid I₂ (space group Cmce) and O₂ molecules.", "Magnetism: no moments survive from a start with parallel spins.", "Band gap (optB88-vdW): 1.01 eV, indirect, from the zone-boundary point k = (0.5, 0.5, 0.5) to a point near k = (0, 0.2, 0). The least direct gap is 1.15 eV, at a point near k = (0, 0.17, 0). Here k is in the reciprocal axes of the conventional cell."]}, "run_times": {"this_calculation": ["The learned potential PET-MAD, first guess at the structure, which DFT may not use (36 atoms): 17 s on 4 vCPUs (Intel Xeon).", "VASP, optB88-vdW single point (36 atoms, 12 k-points, spin-polarised, light settings): 4.8 min on 32 vCPUs (AMD EPYC).", "The learned potential PET-OMat, finite-difference Hessian to precondition DFT's relaxation, 2 runs (36 atoms): 11 to 12 s each on 4 vCPUs (Intel Xeon).", "VASP, optB88-vdW relaxation, 2 runs (36 atoms): 9.1 min (36 k-points, 3 steps) and 11 min (12 k-points, 6 steps) on 32 vCPUs (AMD EPYC).", "VASP, optB88-vdW single point with band energies (36 atoms, 18 k-points, bands at 79 k-points): 9.6 min on 32 vCPUs (AMD EPYC).", "Together these used 18 vCPU-hours."]}}